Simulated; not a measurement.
{"formula": "Na2ZrSb2Se6", "space_group": "C2/m", "property": "Mössbauer parameters", "of": {"nucleus": "121Sb"}, "method": {"name": "r²SCAN+rVV10", "program": "dft", "known_error": "In our tests its isomer shifts missed 16 measured ones by 0.5 mm/s on average, and its quadrupole couplings missed 83 measured ones of various elements, three of them Sb's, by 10% in the median."}, "notes": ["The parameters are for atoms at rest. Velocities are for the γ ray of 37.13 keV. The coupling is eQVzz, for the ground level's tabulated quadrupole moment Q of −543 mb (Stone, IAEA, INDC(NDS)-0833, 2021).", "The isomer shift is against InSb, from the density at the nucleus by a straight line that is fitted to the measured shifts of 16 sites. In our tests that line put InSb itself at +0.47 mm/s, and not at zero. How well it ranks similar crystals hasn't been tested.", "Spin–orbit coupling is left out, which can move the gradients at and beside Sb. In our tests it moved some heavy elements' by next to nothing, and Bi's in Bi₂Se₃ by over half.", "The remaining notes are on the crystal's structure and ground state.", "The gap in r²SCAN+rVV10 is typically 20 to 30% too narrow, by our tests."], "values": {"sites": {"Sb": {"isomer_shift_mm_per_s": -7.8, "quadrupole_coupling_mm_per_s": -1.41, "Vzz_1e21_V_per_m2": 3.21, "asymmetry": 0.4, "Vzz_axis": "towards a neighbouring Se"}}}, "structure": {"cell": {"a": 7.031, "b": 12.043, "c": 7.277, "beta": 109.63}, "sites": [["Na", "4g", 0, 0.1719, 0], ["Zr", "2c", 0, 0, 0.5], ["Sb", "4h", 0, 0.3307, 0.5], ["Se", "4i", 0.2352, 0, 0.2736], ["Se", "8j", 0.2394, 0.1595, 0.728]], "relaxed_in": "r²SCAN+rVV10", "starting_structure": "a calculated one from the Alexandria database"}, "ground_state": {"method": "r²SCAN+rVV10", "program": "dft", "energy_above_hull_meV_per_atom": 10, "magnetic_order": "none"}, "notes_on_the_results": {"notes": ["By Löwdin's projections, Sb's valence shell holds 1.93 s and 2.37 p electrons, of which the p orbital along the axis of Vzz holds 0.77 electrons, and the two across it 0.80 each on average. These counts move charge from anions to cations, so they compare only between sites with like neighbours, and to about 0.03 electron. In our tests an imbalance of under 0.2 electron followed the gradient poorly. In a few test crystals an s electron was worth about −19 mm/s of shift, and a p electron +1."]}, "run_times": {"this_property": ["r²SCAN+rVV10 single point with electric field gradients (11 atoms, 135 k-points): 10 s on 16 vCPUs (AMD EPYC).", "r²SCAN+rVV10 single point (11 atoms, 135 k-points): 12 s on 16 vCPUs (AMD EPYC).", "Together these used 5.9 vCPU-minutes."]}}